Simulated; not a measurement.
{"formula": "Cs2CaMgBi2", "space_group": "P-4m2", "property": "spin–orbit splittings at the band edges", "method": {"name": "r²SCAN with spin–orbit coupling", "program": "dft", "known_error": "In our tests on 11 semiconductors with no atom heavier than tellurium, r²SCAN's split-off energies were typically 5% under the measured ones (in Carrier and Wei, arXiv:cond-mat/0403409), while its gaps are usually too narrow, and its spin splittings have had only one test against measurement (Sakano et al., arXiv:1205.3005)."}, "notes": ["The bands, and so the gap, were made self-consistent with spin–orbit coupling, with no atom moved.", "The remaining notes are on the crystal's structure and ground state.", "Without spin–orbit coupling, the gap in r²SCAN+rVV10 of a compound of Pb, Bi or Po can be far wider than the real one, as it is in PbTe and Bi₂Te₃.", "With spin–orbit coupling a gap in r²SCAN+rVV10 is usually too narrow, so it needn't be nearer the real one than the gap without."], "values": {"r²SCAN_gap_without_the_coupling_eV": 1.15, "r²SCAN_gap_with_the_coupling_eV": 0.69, "valence_top_at": "Z", "conduction_bottom_at": "Γ", "valence_spin_splitting_meV": 0, "valence_spin_splitting_coefficient_α_eV_Å": 0.07, "conduction_spin_splitting_meV": 0, "conduction_spin_splitting_coefficient_α_eV_Å": 0.27}, "structure": {"cell": {"a": 5.222, "c": 8.988}, "sites": [["Cs", "2g", 0, 0.5, 0.3603], ["Ca", "1a", 0, 0, 0], ["Mg", "1b", 0.5, 0.5, 0], ["Bi", "2g", 0, 0.5, 0.8089]], "relaxed_in": "r²SCAN+rVV10", "starting_structure": "a calculated one from the Open Quantum Materials Database"}, "ground_state": {"method": "r²SCAN+rVV10", "program": "dft", "energy_above_hull_meV_per_atom": 1, "magnetic_order": "none"}, "notes_on_the_results": {"notes": ["Without the coupling, neither edge is a threefold level that lies clear of the other bands, so no split-off energy is given.", "Spins at the valence edge: the band's two branches lie within 1 meV of each other. Near Z they part by 2αk, with a linear coefficient α of 0.07 eV Å across [0 0 1] and next to nothing along it. The two branches carry next to no spin.", "Spins at the conduction edge: the band's two branches lie within 1 meV of each other. Near Γ they part by 2αk, with a linear coefficient α of 0.27 eV Å across [0 0 1] and next to nothing along it. The spins turn the opposite way to k as k goes round the point, in Dresselhaus's pattern. Their component along any one axis makes up at most 50% of their squared length, with each direction of k weighted by its splitting squared. Rashba's pattern makes up 0% of the spins' squared length, with the same weights."]}, "run_times": {"this_property": ["r²SCAN single point, 2 runs (6 atoms): 5 s (36 k-points) and 9 s (150 k-points) on 4 vCPUs (Intel Xeon).", "r²SCAN single point with band energies, 2 runs (6 atoms, 36 k-points): 8 s (bands at 12 k-points) and 11 s (bands at 46 k-points) on 4 vCPUs.", "r²SCAN+SOC single point with band energies (6 atoms, 36 k-points, with a search for the band edges over many further k-points): 24 s on 16 vCPUs (AMD EPYC).", "Together these used 8.6 vCPU-minutes."]}}